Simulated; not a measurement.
{"formula": "Zr2Ni3Ga", "space_group": "P6_3/mmc", "property": "relaxed structure and formation energy", "method": {"name": "r²SCAN", "program": "dft", "known_error": "On alloys and other crystals with few anions or none in our tests, it missed measured formation enthalpies by 0.05 eV per atom and volumes by 1.5% on average. Its competing phases and elements may have used any of our builds. Put on one zero, their energies agreed within 0.13 meV per atom in nine of ten, but about one magnetic run in fifty ended in another state."}, "notes": ["A learned potential took the relaxation's first steps, and DFT finished it. No distortion of lower symmetry was looked for, except any that an order of spins or orbitals brings, so the crystal may be unstable against one.", "The hull is built from a list of measured and predicted phases of these elements, in the same method. Most of those were relaxed by a learned potential and then loosely by DFT, which in a few left the potential's cell as it was.", "In our tests the cohesive energies of 22 transition metals missed by 0.4 eV per atom on average, and a compound carries its elements' errors in proportion.", "The states at the Fermi level are averaged over about 0.1 eV.", "The formation energy is relative to ω-Zr (lower in r²SCAN than its usual form), ferromagnetic fcc Ni and α-Ga.", "Our list of phases has no other structure of this formula, so none was compared."], "values": {"formation_energy_eV_per_atom": -0.515, "energy_above_hull_meV_per_atom": 54, "cohesive_energy_eV_per_atom": 5.21, "band_gap_eV": 0.0, "states_at_fermi_level_per_eV_per_atom": 0.72, "unenhanced_sommerfeld_coefficient_mJ_per_K2_per_mol_of_atoms": 1.71, "density_g_per_cm3": 8.23, "volume_Å3_per_atom": 14.4, "magnetic_order": "none", "dimensions_of_bonding": 3, "is_polar": false, "nearest_neighbours_Å": {"Ni–Ni": 2.46, "Ni–Ga": 2.47, "Zr–Ni": 2.8}, "neighbours": {"Zr": "9 Ni (3 at 2.80 and 6 at 2.94 Å), 3 Ga at 2.94 Å and 4 Zr (3 at 3.04 and 1 at 3.06 Å)", "Ni": "4 Ni (2 at 2.46 and 2 at 2.57 Å), 2 Ga at 2.47 Å and 6 Zr (2 at 2.80 and 4 at 2.94 Å) [icosahedron]", "Ga": "6 Ni at 2.47 Å and 6 Zr at 2.94 Å [icosahedron]"}, "shortest_distances_of_other_pairs_Å": {"Ga–Ga": 3.95}, "lowest_mixture_of_other_formulas": [{"formula": "ZrNiGa", "space_group": "P-62m", "share_of_atoms": 0.5, "formation_energy_eV_per_atom": -0.691, "structure_is_from": "the Materials Project"}, {"formula": "ZrNi3", "space_group": "P6_3/mmc", "share_of_atoms": 0.333, "formation_energy_eV_per_atom": -0.441, "structure_is_from": "the Materials Project"}, {"formula": "ZrNi", "space_group": "Cmcm", "share_of_atoms": 0.167, "formation_energy_eV_per_atom": -0.456, "structure_is_from": "the Materials Project"}], "energy_above_that_mixture_meV_per_atom": 54}, "structure": {"cell": {"a": 5.027, "c": 7.895}, "sites": [["Zr", "4f", "1/3", "2/3", 0.0564], ["Ni", "6h", 0.8297, 0.6594, 0.25], ["Ga", "2a", 0, 0, 0]], "relaxed_in": "r²SCAN", "before_relaxation": {"source": "a calculated one from the Alexandria database", "space_group": "P6_3/mmc", "cell": {"a": 5.071, "c": 7.974}, "sites": [["Zr", "4f", "1/3", "2/3", 0.0557], ["Ni", "6h", 0.8291, 0.6582, 0.25], ["Ga", "2a", 0, 0, 0]]}}, "notes_on_the_results": {"notes": ["The relaxed crystal is itself among the listed phases, one built by analogy with a form of Zr₂Fe₃Ga.", "No lower state came from starting with parallel or opposed spins."]}, "run_times": {"relaxation_and_ground_state": ["The learned potential PET-OMat, first guess at the structure, which DFT may not use (12 atoms): 7 s on 4 vCPUs (AMD EPYC).", "r²SCAN single point, 10 runs (12 atoms): from 8 s (240 k-points, light settings) to 39 s (245 k-points, spin-polarised, light settings) on 4 vCPUs (AMD EPYC), summing to 3.1 min.", "r²SCAN single point, 2 runs (24 atoms, 120 k-points, spin-polarised, light settings): 31 to 33 s each on 16 vCPUs (AMD EPYC).", "r²SCAN relaxation (12 atoms, 320 k-points, 6 steps): 7 s on 16 vCPUs (AMD EPYC).", "r²SCAN single point with band energies (12 atoms, 320 k-points, bands at 129 k-points): 9 s on 16 vCPUs (AMD EPYC).", "Together these used 34 vCPU-minutes."]}}